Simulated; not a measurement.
{"formula": "Ca2Ag2Sn", "space_group": "C2/c", "property": "electric field gradients and quadrupole couplings", "method": {"name": "r²SCAN", "program": "dft", "known_error": "In our tests on 74 crystals, 83 quadrupole couplings of various elements lay typically 10% from the measured ones, and within 25% four times in five, though small ones can be far off."}, "notes": ["The gradients are for atoms at rest. Vzz is the tensor's principal value of largest size. A coupling is the size of eQVzz/h, for the isotope's tabulated quadrupole moment Q (Stone, IAEA, INDC(NDS)-0833, 2021).", "Spin–orbit coupling is left out, which can move the gradients at and beside Sn. In our tests it moved some heavy elements' by next to nothing, and Bi's in Bi₂Se₃ by over half."], "caution": "Some of these results are doubtful; see the notes after them.", "structure": {"cell": {"a": 10.312, "b": 5.849, "c": 8.526, "beta": 105.87}, "sites": [["Ca", "8f", 0.1536, 0.1446, 0.1501], ["Ag", "8f", 0.1333, 0.366, 0.4933], ["Sn", "4e", 0, 0.6914, 0.25]], "relaxed_in": "r²SCAN", "starting_structure": "a calculated one from the Open Quantum Materials Database"}, "values": {"sites": {"Ca": {"Vzz_1e21_V_per_m2": 0.67, "asymmetry": 0.97, "isotope": "43Ca", "quadrupole_coupling_size_MHz": 0.666, "highest_NQR_line_MHz": 0.128}, "Ag": {"Vzz_1e21_V_per_m2": 16.2, "asymmetry": 0.16}, "Sn": {"Vzz_1e21_V_per_m2": -2.22, "asymmetry": 0.2}}}, "ground_state": {"method": "r²SCAN", "program": "dft", "energy_above_hull_meV_per_atom": 7, "magnetic_order": "none"}, "notes_on_the_results": {"notes": ["At Ag and Sn, a coarser mesh of k-points may change the gradient by up to a quarter, or by 0.04 × 10²¹ V/m² where it is small.", "Where the asymmetry is near 1, Vzz's sign and axis say little."]}, "run_times": {"this_property": ["r²SCAN single point with electric field gradients, 2 runs (10 atoms): 22 s (810 k-points) and 42 s (1,600 k-points) on 16 vCPUs (AMD EPYC)."]}}